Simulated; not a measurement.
{"formula": "Sr4FeNbO8", "space_group": "Cmmm", "property": "band gap", "method": {"name": "HSE06, without phonons or spin–orbit coupling", "program": "dft", "known_error": "In our tests on 44 magnetic insulators of 3d metals, HSE06 missed the measured gap, mostly an edge of absorption, by 0.7 eV on average, and was usually too wide."}, "notes": ["Whether the gap is direct is judged in the zone of the magnetic cell, which is twice as large as the crystal's primitive cell and folds its bands.", "Excitations within a partly filled d shell can absorb light far below this gap.", "The remaining notes are on the crystal's structure and ground state.", "r²SCAN+U can choose the wrong magnetic order, or give one to a crystal that really has none."], "structure": {"cell": {"a": 5.593, "b": 12.662, "c": 5.589}, "sites": [["Sr", "4i", 0, 0.3525, 0], ["Sr", "4j", 0, 0.1448, 0.5], ["Fe", "2a", 0, 0, 0], ["Nb", "2c", 0.5, 0, 0.5], ["O", "4i", 0, 0.1617, 0], ["O", "4j", 0, 0.34, 0.5], ["O", "8o", 0.2521, 0, 0.2535]], "relaxed_in": "r²SCAN+U (U = 2.5 eV on Fe)", "starting_structure": "a guess, made by putting other elements into another crystal's structure, and relaxing or resizing it with learned potentials"}, "values": {"band_gap_eV": 3.07, "gap_type": "indirect", "least_direct_gap_eV": 3.12, "sizes_of_the_largest_moments_within_atomic_spheres_μB": {"Fe": 4.02, "O": 0.14}}, "ground_state": {"method": "r²SCAN+U", "program": "dft", "energy_above_hull_meV_per_atom": 0, "band_gap_eV": 2.12, "magnetic_order": "antiferromagnetic"}, "run_times": {"this_property": ["HSE06 single point with band energies (28 atoms, 24 k-points, bands at 3 k-points, spin-polarised): 2.2 min on 16 vCPUs (AMD EPYC)."]}}